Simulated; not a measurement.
{"formula": "LaRhPtAs2", "space_group": "P4/nmm", "property": "relaxed structure and formation energy", "method": {"name": "r²SCAN", "program": "dft", "known_error": "On compounds other than oxides and halides in our tests, it missed measured formation enthalpies by 0.06 eV per atom and volumes by 1.6% on average. Its competing phases and elements may have used any of our builds. Put on one zero, their energies agreed within 0.13 meV per atom in nine of ten, but about one magnetic run in fifty ended in another state."}, "notes": ["The values with spin–orbit coupling rest on a further run, with no atom moved and the spins started along c. All the others leave it out.", "The hull is built from a list of measured and predicted phases of these elements, in the same method. Most of those were relaxed by a learned potential and then loosely by DFT, which in a few left the potential's cell as it was.", "In our tests the cohesive energies of 22 transition metals missed by 0.4 eV per atom on average, and a compound carries its elements' errors in proportion.", "The states at the Fermi level are averaged over about 0.1 eV.", "A label such as As1 counts that element's sites, in the structure's order.", "The formation energy is relative to double hcp La, fcc Rh, fcc Pt and black As (not its usual form).", "Our list of phases has no other structure of this formula, so none was compared.", "The magnetic orders were compared without spin–orbit coupling, which is strong on Rh, and can change which is lowest.", "r²SCAN can give a metal moments that are too large, or that the real one lacks, and can choose the wrong order."], "caution": "Some of these results are doubtful; see the notes after them.", "values": {"formation_energy_eV_per_atom": -1.044, "energy_above_hull_meV_per_atom": 58, "cohesive_energy_eV_per_atom": 5.2, "band_gap_eV": 0.0, "states_at_fermi_level_per_eV_per_atom": 0.3, "unenhanced_sommerfeld_coefficient_mJ_per_K2_per_mol_of_atoms": 0.71, "density_g_per_cm3": 10.12, "volume_Å3_per_atom": 19.26, "magnetic_order": "antiferromagnetic", "kind_of_order_is_decided_in_this_method": false, "net_moment_μB_per_formula_unit": 0.0, "formation_energy_with_spin_orbit_eV_per_atom": -1.035, "band_gap_with_spin_orbit_eV": 0.0, "states_at_fermi_level_with_spin_orbit_per_eV_per_atom": 0.32, "dimensions_of_bonding": 3, "is_polar": false, "nearest_neighbours_Å": {"Pt–As": 2.5, "Rh–As": 2.54, "La–Rh": 3.31}, "neighbours": {"La": "4 Rh at 3.31 Å, 8 As (4 at 3.31 and 4 at 3.36 Å) and 4 Pt at 3.36 Å [1 more As at 3.77 Å]", "Pt": "5 As (1 at 2.50 and 4 at 2.51 Å) and 4 La at 3.36 Å [distorted PtAs₅ square pyramid]", "Rh": "4 As at 2.54 Å, 4 Rh at 3.10 Å and 4 La at 3.31 Å [RhAs₄ tetrahedron, angles 105 to 119°]", "As1": "4 Pt at 2.51 Å and 4 La at 3.36 Å", "As2": "1 Pt at 2.50 Å, 4 Rh at 2.54 Å and 4 La at 3.31 Å"}, "shortest_distances_of_other_pairs_Å": {"Pt–Pt": 3.96}, "lowest_mixture_of_other_formulas": [{"formula": "LaPtAs", "space_group": "P6_3/mmc", "share_of_atoms": 0.6, "formation_energy_eV_per_atom": -1.473, "structure_is_by_analogy": true}, {"formula": "RhAs2", "space_group": "P2_1/c", "share_of_atoms": 0.2, "formation_energy_eV_per_atom": -0.568, "structure_is_from": "the Materials Project"}, {"formula": "Rh2As", "space_group": "Fm-3m", "share_of_atoms": 0.2, "formation_energy_eV_per_atom": -0.525, "structure_is_from": "the Materials Project"}], "energy_above_that_mixture_meV_per_atom": 58}, "structure": {"origin_choice": 2, "cell": {"a": 4.378, "c": 10.049}, "sites": [["La", "2c", 0.25, 0.25, 0.2465], ["Pt", "2c", 0.25, 0.25, 0.6226], ["Rh", "2a", 0.75, 0.25, 0], ["As", "2b", 0.75, 0.25, 0.5], ["As", "2c", 0.25, 0.25, 0.8713]], "relaxed_in": "r²SCAN", "before_relaxation": {"source": "a guess, made by putting other elements into a known structure and scaling its cell", "space_group": "P4/nmm", "origin_choice": 2, "cell": {"a": 4.401, "c": 10.007}, "sites": [["La", "2c", 0.25, 0.25, 0.2465], ["Pt", "2c", 0.25, 0.25, 0.6182], ["Rh", "2a", 0.75, 0.25, 0], ["As", "2b", 0.75, 0.25, 0.5], ["As", "2c", 0.25, 0.25, 0.8617]]}}, "notes_on_the_results": {"notes": ["DFT reaches this structure both by itself and after a learned potential has taken the relaxation's first steps. No distortion of lower symmetry was looked for, except any that an order of spins or orbitals brings, so the crystal may be unstable against one.", "Through its 8 As, La shares faces with 4 La and 5 Pt, edges with 4 La and 4 Rh, and corners with 4 La, 4 Pt and 8 Rh. Through its 5 As, Pt shares faces with 5 La, edges with 4 Pt, and corners with 4 La, 4 Pt (Pt–As–Pt 121°) and 4 Rh. Through its 4 As, Rh shares edges with 4 La and 4 Rh, and corners with 8 La, 4 Pt and 4 Rh (Rh–As–Rh 119°).", "The magnetic order is undecided, since the lowest states are too close to rank with confidence."]}, "run_times": {"relaxation_and_ground_state": ["The learned potential PET-MAD, first guess at the structure, which DFT may not use (10 atoms): 14 s on 4 vCPUs (AMD EPYC).", "r²SCAN single point, 7 runs (10 atoms): from 11 s (192 k-points, light settings) to 17 s (256 k-points, spin-polarised, light settings) on 4 vCPUs (AMD EPYC), summing to 98 s.", "r²SCAN single point, 7 runs (spin-polarised): from 13 s (10 atoms, 486 k-points) to 43 s (20 atoms, 256 k-points) on 16 vCPUs (AMD EPYC), summing to 2.8 min.", "r²SCAN relaxation, 3 runs (spin-polarised): from 20 s (10 atoms, 196 k-points, 6 steps) to 42 s (20 atoms, 256 k-points, 4 steps) on 16 vCPUs (AMD EPYC), summing to 86 s.", "r²SCAN relaxation (10 atoms, 72 k-points, spin-polarised, 5 steps): 25 s on 4 vCPUs (AMD EPYC).", "r²SCAN single point (10 atoms, 192 k-points, spin-polarised, light settings): 1.8 min on 4 vCPUs (AMD EPYC).", "r²SCAN single point, 3 runs (20 atoms, spin-polarised, light settings): from 51 s (128 k-points) to 66 s (98 k-points) on 16 vCPUs (AMD EPYC), summing to 2.8 min.", "r²SCAN single point with band energies (20 atoms, 256 k-points, bands at 77 k-points, spin-polarised): 51 s on 16 vCPUs (AMD EPYC).", "r²SCAN single point with density of states (20 atoms, 50 k-points, 400-point k-mesh for the density of states, spin-polarised): 23 s on 16 vCPUs (AMD EPYC).", "r²SCAN+SOC single point with density of states (20 atoms, 50 k-points, 400-point k-mesh for the density of states): 88 s on 16 vCPUs (AMD EPYC).", "Together these used 2.9 vCPU-hours."]}}